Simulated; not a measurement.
{"step": "CHNH* → HCN* + H*", "face": "tetragonal MoSi₂(110)", "about": "Part of a network of reactions for the thermal atomic layer deposition of MoSi2 on itself. The slab was cut from the crystal at rev-vdW-DF2's lattice (a = 3.215, c = 7.867 Å), and is 6.8 Å thick, with its lowest 50% of atoms held and Mo and Si outermost. In rev-vdW-DF2 its surface energy is 8% above that of the lowest face that was tried, (112), at chemical potentials midway between those of the film's equilibria with its two neighbouring solids. In rev-vdW-DF2's tests of this slab with Cl, CO and an adatom, a finer k-mesh than the energies' moved an energy of adsorption by up to 0.005 eV (0.2%), a wider cell (where the site was the same) by 0.007 eV (0.3%), and more held layers by 0.04 eV (2.1%), where the percentages are of those energies' mean size. The film is taken to be this form of the crystal, though it may grow in another, or be amorphous.", "method": "Plane-wave PAW DFT in our DFT code. rev-vdW-DF2 made the structures and vibrations, from starts that learned potentials proposed, and r²SCAN+rVV10, optB88-vdW and RPBE are single points on those structures. optB88-vdW is close kin to rev-vdW-DF2, so their agreement shows little, and RPBE has no dispersion, so it binds large fragments too weakly. A star marks what is adsorbed. Each fragment is alone in its cell on a clean face, where a film that grows is crowded and rough. Energies are electronic, with no zero-point energy unless they say so. The slab is Mo28Si56, with its lowest 42 atoms held, in a cell of 1.25 nm² by 22.5 Å, with a dipole correction. Its k-mesh is 2×2 shifted for structures and 3×3 for energies, which are extrapolated from a Gaussian smearing of 0.2 eV. Each energy had a search for lower electronic states. rev-vdW-DF2's also tested for a magnet, and the other methods have spin only where it found one. Wavenumbers are with the slab held still, so by the reduced mass the stretch of a bond to one of its atoms is too low, by up to about half where that atom is much the lighter. Reactants and products are each at their lowest found, and apart, from runs that aren't among those timed here. Atoms count as bonded within 1.22 times the sum of their covalent radii plus 0.1 Å, and hollows of different stacking aren't told apart.", "search": "The learned potential PET-MAD began 18 scans and 40 guesses with the bonds half made, and refined the lowest, which it also tried at 24 other places. Another learned potential climbed from 32 copies of the lowest tops. DFT tried 2 of the lowest paths, and a lower one may exist. Moves between sites and conformers are taken to be faster than the step. One calculator jumped between all these structures, which is the likely cause of any warning on its trajectory's energy.", "known_errors": ["Against 15 barriers of small molecules on Ru, Rh, Ir and NiAl, derived from measurements (three are those of functionals that match molecular beams, one of them RPBE), the mean absolute error was 0.41 eV (46% of the mean size) in rev-vdW-DF2, 0.50 (55%) in r²SCAN+rVV10, 0.35 (39%) in optB88-vdW and 0.16 (18%) in RPBE. On average rev-vdW-DF2 put the 7 from the gas 0.56 eV (77%) too low, the 5 splittings on the surface 0.29 eV (31%) too low and the 3 recombinations 0.28 eV (22%) too high. In rev-vdW-DF2, 29 differences between them of over 0.2 eV (0.87 on average) were 58% off, and 86% had the right sign. So rev-vdW-DF2 missed our pass mark (0.2 eV and 25%, with differences under 50% off and 85% right in sign). RPBE met it. Trends between faces are barely tested. No measured case had a halogen, a precursor or a large ligand, or was on Mo or a silicide.", "A random 162 steps were searched again on PET-MAD alone, about three times as hard and from another seed. In rev-vdW-DF2 its top was over 0.1 eV lower (about 14% of a typical barrier) in 24, and that much higher in 11. Only 10 of the lower ones were converged saddles that lead to the products, and those were at most 0.5 eV lower.", "As a test of the program alone, VASP made r²SCAN+rVV10 single points on the same structures for 1099 steps of smaller fragments without spin. Its barriers differed from our DFT code's by a mean 0.004 eV (0.6% of their mean size), and by at most 0.03."], "outcome": "The top is a saddle that was converged on DFT's forces, with a negative curvature along its mode. DFT relaxations from its two sides gave the structures before and after it. Those could stop at 0.05 eV/Å, so either may be a shelf and no true minimum.", "top_above_the_reactants_eV": {"rev-vdW-DF2": 1.35, "r²SCAN+rVV10": 1.43, "optB88-vdW": 1.37, "RPBE": 1.32, "range": "0.11 eV, 8% of their mean size (0.08 eV without RPBE)"}, "reaction_energy_eV": {"rev-vdW-DF2": 0.34, "r²SCAN+rVV10": 0.42, "optB88-vdW": 0.3, "RPBE": 0.34, "range": "0.12 eV, 34% of their mean size (0.12 eV without RPBE)", "signs": "agree"}, "rates": {"about": "By transition-state theory, at kT/h over the highest in free energy of the top and the two sides, with no tunnelling, diffusion or count of equivalent paths. Where two fragments meet, a constant is per site, and is to be multiplied by both coverages. The adsorbate's atoms vibrate harmonically on a rigid slab, with imaginary modes and those under 50 cm⁻¹ raised to that, which understates the entropy of what is loosely bound.", "°C": [200, 300, 400], "forward": {"rev-vdW-DF2_zero_point_change_to_the_top_eV": -0.2, "rev-vdW-DF2_prefactor_over_the_top_at_300_°C_per_s": "1.3e+13", "log10_rate_constant_per_s": {"rev-vdW-DF2": [0.8, 3.0, 4.6], "r²SCAN+rVV10": [-0.1, 2.3, 4.0], "optB88-vdW": [0.6, 2.9, 4.5], "RPBE": [1.1, 3.3, 4.8], "range": [1.2, 1.0, 0.8], "range_without_RPBE": [0.9, 0.7, 0.6]}}, "backward": {"rev-vdW-DF2_zero_point_change_to_the_top_eV": -0.02, "rev-vdW-DF2_prefactor_over_the_top_at_300_°C_per_s": "4.6e+12", "log10_rate_constant_per_s": {"rev-vdW-DF2": [2.1, 4.0, 5.3], "r²SCAN+rVV10": [2.1, 4.0, 5.3], "optB88-vdW": [1.5, 3.4, 4.8], "RPBE": [2.4, 4.2, 5.5], "range": [0.9, 0.8, 0.7], "range_without_RPBE": [0.6, 0.6, 0.5]}}}, "in_rev-vdW-DF2": {"apart": {"CHNH*": "C to 1 Mo and 1 Si; N to 1 Mo and 1 Si", "HCN*": "C to 1 Mo and 1 Si; N to 1 Mo and 1 Si", "H*": "H to 1 Mo"}, "along_the_path": {"before": {"eV_against_the_top_on_the_structures_mesh": -1.35, "parting_N3–H4_Å": 1.02, "bonded": "C to 1 Mo and 1 Si; N to 1 Mo and 1 Si"}, "top": {"eV_against_the_top_on_the_structures_mesh": 0.0, "parting_N3–H4_Å": 1.61, "bonded": "C to 1 Mo and 1 Si; N to 1 Mo and 1 Si; H to 1 Mo"}, "after": {"eV_against_the_top_on_the_structures_mesh": -0.74, "parting_N3–H4_Å": 2.73, "bonded": "C to 1 Mo and 1 Si; N to 1 Mo and 1 Si; H to 1 Mo and 1 Si"}}, "at_the_top": {"bonds_to_the_slab_Å": {"C1–Si(s)": [1.89], "C1–Mo(s)": [2.27], "N3–Si(s)": [1.83], "N3–Mo(s)": [2.29], "H4–Mo(s)": [1.83]}, "own_bonds_Å": {"C1–H2": 1.1, "C1–N3": 1.36}, "bader_charge_e": -1.8, "bader_charges_e": {"C1": -0.37, "H2": 0.05, "N3": -1.35, "H4": -0.13}, "work_function_eV": {"clean": 4.45, "with_it": 4.49}, "d_band_centre_of_the_bonded_atoms_when_clean_eV": -0.11, "largest_move_of_a_slab_atom_Å": 0.24, "wavenumbers_cm-1": "868i 305 355 462 480 513 620 757 1155 1199 1417 2977", "structure_Å": "C1 0.00 0.00 1.51; H2 -0.48 0.47 2.38; N3 1.32 -0.30 1.55; H4 2.23 1.01 1.30; Si(s) -0.93 -0.80 0.07; Mo(s) 1.00 1.35 -0.01; Si(s) 1.86 -1.30 0.11"}}, "run_times": ["a search for a fragment's poses with the learned potential PET-MAD (88 atoms): 198 s on 16 vCPUs (AMD EPYC).", "a search for a step's saddles with the learned potential PET-MAD (88 atoms): 872 s on 16 vCPUs (AMD EPYC).", "rev-vdW-DF2 search for a saddle and its ends in our DFT code, with the learned potential PET-MAD choosing the steps (88 atoms): 1,524 s on 16 vCPUs (Intel Xeon).", "rev-vdW-DF2 relaxation of a slab in our DFT code (84 atoms): 23 s on 16 vCPUs (AMD EPYC).", "rev-vdW-DF2 single point on a slab in our DFT code, with a search for lower electronic states, 3 runs (84 to 88 atoms): 35 to 324 s each on 16 vCPUs (AMD EPYC, Intel Xeon).", "r²SCAN+rVV10 single point on a slab in our DFT code, with a search for lower electronic states, 2 runs (84 to 88 atoms): 135 to 251 s each on 16 vCPUs (AMD EPYC, Intel Xeon).", "optB88-vdW single point on a slab in our DFT code, with a search for lower electronic states, 2 runs (84 to 88 atoms): 41 to 63 s each on 16 vCPUs (AMD EPYC, Intel Xeon).", "RPBE single point on a slab in our DFT code, with a search for lower electronic states, 2 runs (84 to 88 atoms): 30 to 101 s each on 16 vCPUs (AMD EPYC, Intel Xeon).", "searches for saddles and their ends with a learned potential, and not DFT (88 atoms): 16 s on one shared H100.", "rev-vdW-DF2 force constants of an adsorbate by finite differences in our DFT code (88 atoms): 350 s on 16 vCPUs (Intel Xeon)."]}